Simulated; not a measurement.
{"formula": "Ca4Bi2Te", "space_group": "I-42d", "property": "orbital make-up of the electronic states", "method": {"name": "r²SCAN+rVV10, with Löwdin's projections of the states", "program": "our DFT code", "known_error": "In our tests on 61 crystals, our DFT code and VASP agreed within 0.05 eV on a centre and 1 point on a share nine times in ten, but another choice of orbitals often changes a share by 10 to 60% of itself, and typically moves a centre by 0.1 eV, or by 0.3 for an early metal's d and 0.7 for a metal's p."}, "notes": ["Our DFT code projects the states on free atoms' orbitals, made orthogonal by Löwdin's method, and our own script averages over energy, so counts and shares are approximate.", "A shell's centre is the mean energy of the middle 80% of its filled states, over all its element's atoms, and its marks are the means around their 10% and 90% points. Its count includes its share of the bonds, so a formally empty shell has one too.", "Energies are from the valence-band top, and states are counted down to −17 eV. A shell may have gaps between its marks, so its centre is a mean and needn't be a level. Weight in a distant band can pull a mark far out, and the centre too.", "The shares of the highest filled and the lowest empty state are means over any states that are degenerate with them. Those within 0.3 eV can differ, since a flatter band nearby can outweigh that state.", "The rest of the states lies in shells that aren't named, such as most elements' outer s, or in no orbital, as between the atoms. Most metals' empty p shells aren't projected on, so their neighbours' counts and shares take in part of that weight.", "The empty d shell of Ca is projected on for the shares, and not for the counts.", "The d shell of Ca is wide enough to take in part of the neighbours' states, so its weight in the filled states can be too high.", "These states are calculated without spin–orbit coupling, which would split Bi 6p and Te 5p.", "The remaining notes are on the crystal's structure and ground state.", "Without spin–orbit coupling, the gap in r²SCAN+rVV10 of a compound of Pb, Bi or Po can be far wider than the real one, as it is in PbTe and Bi₂Te₃.", "With spin–orbit coupling a gap in r²SCAN+rVV10 is usually too narrow, so it needn't be nearer the real one than the gap without."], "structure": {"cell": {"a": 9.551, "c": 9.551}, "sites": [["Ca", "16e", 0.0746, 0.1758, 0.3061], ["Bi", "8d", 0.369, 0.25, 0.125], ["Te", "4a", 0, 0, 0]], "relaxed_in": "r²SCAN+rVV10", "starting_structure": "a guess, made by putting other elements into another crystal's structure, and relaxing or resizing it with learned potentials"}, "values": {"filled_shells": {"Bi 6s": {"electrons_per_atom": 1.8, "centre_eV": -10.14, "lower_mark_eV": -10.4, "upper_mark_eV": -9.5}, "Bi 6p": {"electrons_per_atom": 5.0, "centre_eV": -1.51, "lower_mark_eV": -3.0, "upper_mark_eV": -0.6}, "Te 5s": {"electrons_per_atom": 1.9, "centre_eV": -11.42, "lower_mark_eV": -11.5, "upper_mark_eV": -10.7}, "Te 5p": {"electrons_per_atom": 5.3, "centre_eV": -3.09, "lower_mark_eV": -3.8, "upper_mark_eV": -1.4}}, "shares_within_0.3_eV_of_the_valence_band_top_percent": {"Bi 6p": 68, "Ca 3d": 20, "Te 5p": 9, "the rest": 3}, "shares_within_0.3_eV_of_the_conduction_band_bottom_percent": {"Ca 3d": 79, "Bi 6p": 2, "Te 5p": 1, "the rest": 17}, "shares_of_the_highest_filled_state_percent": {"Bi 6p": 72, "Te 5p": 13, "Ca 3d": 12, "the rest": 2}, "shares_of_the_lowest_empty_state_percent": {"Ca 3d": 78, "Bi 6p": 1, "Te 5p": 1, "the rest": 20}}, "ground_state": {"method": "r²SCAN+rVV10", "program": "our DFT code", "energy_above_hull_meV_per_atom": 0, "magnetic_order": "none"}, "run_times": {"this_property": ["Our DFT code, r²SCAN+rVV10 single point with density of states, 2 runs (14 atoms, 4×4×4 k-mesh, 8×8×8 k-mesh for the density of states): 47 to 57 s each on 16 vCPUs (AMD EPYC).", "Of these, the runs added for the analysis of the shells (methods run: r²SCAN+rVV10) used 13 vCPU-minutes.", "Of these, the runs added for the analysis of the band edges (methods run: r²SCAN+rVV10) used 15 vCPU-minutes.", "A calculation may also rest on runs that weren't added for it."]}}